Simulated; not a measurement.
{"formula": "Pb2FeO2BrCl", "space_group": "Cm", "property": "refractive index and optical absorption", "method": {"name": "r²SCAN+U+rVV10 by independent particles, moved to HSE06's gap, without excitons, local fields, phonons or spin–orbit coupling", "program": "dft", "known_error": "We have no test on magnets, and in our tests on 54 other crystals with direct gaps over 1.2 eV, it missed the refractive index measured below the gap by 3% on average."}, "notes": ["In a magnet one shift for all transitions is crude, and those within an ion's own shell, which colour many such crystals, are missing. Local fields would lower the index and the absorption most for light polarised perpendicular to its layers. In our tests on four layered semiconductors, that index less the one within the layers was 0.2 to 0.6 too high, so a large birefringence may be half the real one, and a small one many times too small or of the wrong sign. If p, d or f levels of Pb form a band edge, spin–orbit coupling mixes them, which can brighten a weak or forbidden transition, though not one that parity forbids, and can shrink the spread between polarisations.", "Spin–orbit coupling, which is left out, narrows the band gap by an estimated 0.18 eV, and may move the onsets by as much.", "The onsets share the error of HSE06's gap. In our tests on 44 magnetic insulators of 3d metals, HSE06 missed the measured gap, mostly an edge of absorption, by 0.7 eV on average, and was usually too wide.", "The remaining notes are on the crystal's structure and ground state.", "In our tests on oxides, the gap in r²SCAN with a U missed measured ones by 0.5 eV on average, and was about as often too wide as too narrow.", "With spin–orbit coupling a gap in r²SCAN+U+rVV10 is usually too narrow, so it needn't be nearer the real one than the gap without.", "r²SCAN+U+rVV10 can choose the wrong magnetic order, or give one to a crystal that really has none."], "structure": {"cell": {"a": 11.753, "b": 3.805, "c": 7.663, "beta": 122.4}, "sites": [["Pb", "2a", 0, 0, 0], ["Pb", "2a", 0.3739, 0, 0.5226], ["Fe", "2a", 0.1847, 0, 0.7518], ["O", "2a", 0.0024, 0, 0.6969], ["O", "2a", 0.3708, 0, 0.8229], ["Br", "2a", 0.7538, 0, 0.0616], ["Cl", "2a", 0.6239, 0, 0.4783]], "relaxed_in": "r²SCAN+U+rVV10 (U = 2.5 eV on Fe)", "starting_structure": "a calculated one from the Open Quantum Materials Database"}, "values": {"refractive_index_at_long_wavelengths": 2.23, "electronic_permittivity": 4.97, "refractive_index_at_589_nm": 2.32, "refractive_index_at_589_nm_by_polarisation": {"nearly perpendicular to the ab plane": 2.27, "along b": 2.33, "at 4° from a": 2.37}, "birefringence_at_long_wavelengths": 0.088, "birefringence_at_589_nm": 0.106, "abbe_number": 17, "onset_of_direct_absorption_at_1_per_μm_eV": 3.28, "onset_above_band_gap_eV": 0.59, "onset_of_direct_absorption_at_10_per_μm_eV": 4.15, "direct_absorption_at_589_nm_per_μm": 0, "efficiency_of_an_ideal_solar_cell_0.5_μm_thick_by_direct_absorption_percent": 2.1}, "ground_state": {"method": "r²SCAN+U+rVV10", "program": "dft", "energy_above_hull_meV_per_atom": 0, "magnetic_order": "antiferromagnetic"}, "notes_on_the_results": {"notes": ["Every transition is moved up by 0.51 eV, which makes the least direct gap 3.07 eV, as in HSE06. The band gap in HSE06 is 2.69 eV, and without phonons nothing is absorbed between the two.", "The transition across r²SCAN+U+rVV10's least direct gap is weak: its Kane energy 2|p|²/m is 0.31 eV, as a mean over polarisations. The first transition at that point whose mean Kane energy is 1 eV or more lies 0.91 eV higher.", "Some polarisation reaches 1 per μm at 3.10 eV, and at 3.56 eV all of them do, a spread of 0.46 eV. The first polarisation lies at 52° from a and the last along b, 90° apart.", "Up to 10 eV, the mean ε₂, smoothed by 0.1 eV, has a peak of 7.5 at 6.0 eV.", "Sunlight (AM1.5G) offers 4.1 mA/cm² above the band gap of 2.69 eV, of which a film 500 nm thick on a mirror, with no reflection at its front, absorbs 1.0 by direct transitions. With only the radiative loss of a perfect absorber with that gap, a film's efficiency would be 2.1%. With so indirect a gap a real film also absorbs with a phonon's help, as silicon does, and could be far more efficient."]}, "run_times": {"this_property": ["HSE06 single point with band energies, 2 runs (14 atoms, 30 k-points, bands at 8 k-points, spin-polarised): 61 to 62 s each on 16 vCPUs (Intel Xeon).", "PBEsol+U single point, 2 runs (14 atoms, 8 k-points, spin-polarised): 9 to 13 s each on 4 vCPUs (Intel Xeon).", "PBEsol+U search for the lowest filling of the orbitals (14 atoms, 8 k-points, spin-polarised, light settings): 41 s on 4 vCPUs (Intel Xeon).", "r²SCAN+U+rVV10 single point with independent-particle optics (14 atoms, 144 k-points, 72-point k-mesh for the optics, 136 bands, k·p interpolation between the k-points, spin-polarised): 1.9 min on 16 vCPUs (Intel Xeon).", "r²SCAN+U+rVV10 single point with independent-particle optics (14 atoms, 144 k-points, 1 k-point for the optics, 37 empty bands, spin-polarised): 52 s on 16 vCPUs (Intel Xeon).", "Together these used 81 vCPU-minutes."]}}